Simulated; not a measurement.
{"material": "amorphous Si₁₄Ge₁₃Te₆₁Se₁₂", "family": "selector and phase-change alloys", "design": {"base": "Te", "second": "Se", "second_percent": 12, "third": "Ge", "third_percent": 13, "fourth": "Si", "fourth_percent": 14}, "nominal_atomic_percent": {"Ge": 13.0, "Se": 12.0, "Si": 14.0, "Te": 61.0}, "method": "One cell of this glass, which learned potentials quenched from the melt and DFT then relaxed. One cell's values scatter about the glass's. The melts were cooled under a load, which was chosen to bring six trial glasses near their measured densities. So fast a quench leaves more disorder than a real glass has, and the composition may really crystallise or unmix. The cells were relaxed in r²SCAN+rVV10 at one k-point, without spin, first by VASP and then more tightly by our DFT code, which moved this cell's atoms by up to 0.50 Å. The density, the neighbours, the spectrum and HSE06's levels are our DFT code's, of the cells as it left them. The moduli, the formation energy and any dielectric constant are VASP's, of the cells as VASP had left them. A cell counts as relaxed if no force is over 0.15 eV/Å. A learned potential proposes how the ions follow a strain or a field, and directions in which it slides are pinned. That can leave one cell's modulus a fifth too high. The moduli are Voigt's averages, an upper bound. Neighbours are counted within 0.4 Å of the sum of their covalent radii but not across four-membered rings, and their means are over the atoms. The mean bond length averages each kind of bond's median. The formation energy is from the elements' crystals and molecules, whose runs had their own cutoff and k-meshes, with no correction. The electrons' responses are plain r²SCAN's. The spectrum is our DFT code's, of independent electrons on a 2×2×2 mesh, with the empty bands raised by HSE06's shift. Tauc's line is fitted where α is 100,000 to 400,000 per cm. The index is at 1550 nm, from that spectrum alone. The index leaves out the defects' absorption, below the Tauc gap or under 0.25 eV in r²SCAN. From that cut up to the foot of the range of Tauc's fit, or to 0.2 eV above the cut if that is higher, ε₂ is capped by a curve of Tauc's form, (1 − cut/E)², which is scaled to meet the spectrum there, so that ε₂ falls to zero with no step. That shape is a choice. The cut, and the share of ε₂ that the cap keeps, are the whole glass's. A nearly gapless cell's index can be a fifth from the others'. In plain r²SCAN this cell's gap is 0.54 eV at Γ, but 0.29 eV on the spectrum's mesh, so a gap at Γ overstates its band gap.", "check_against_measurements": {"summary": "Against measurements on chalcogenide films and glasses, this method's mean error, and its root-mean-square error in a change, were: density 3% low and 4% (32 cases, and 1 with no value); Young's modulus 14% low and 20% (32 cases); index 7% high and 11% (18 cases); dielectric constant κ 4% high and 24% (8 cases, and 2 with no value); Tauc gap 22% low and 29% (27 cases). Over amorphous materials of all sorts, they were 1% high and 2% for 50 bond lengths, and 1% high and 13% for 53 coordination numbers. Between like materials the Tauc gap did no better than predicting no change. There were too few cases to judge dielectric constant κ. No formation energy or thermal conductivity was compared. The check didn't have the cap on the spectrum, or our DFT code's relaxation, spectra and levels, so the errors with those are untested.", "properties": {"density": {"bar": "met", "least_change_taken_as_resolved": "10%"}, "Young's modulus": {"bar": "missed, with an error in a change of 20%, against a bar of 13% and 44% for predicting no change", "least_change_taken_as_resolved": "22%"}, "refractive index": {"bar": "missed, with an error in a change of 11%, against a bar of 3.5% and 22% for predicting no change", "least_change_taken_as_resolved": "13%"}, "mean bond length": {"bar": "missed, with an error in a change of 2.7% among films, against a bar of 2% and 22% for predicting no change", "least_change_taken_as_resolved": "4%"}, "mean coordination number": {"bar": "missed, with an error in a change of 13% (15% among films), against a bar of 10% and 69% for predicting no change", "least_change_taken_as_resolved": "17%"}}, "failed": {"Tauc gap, between like materials": "an error in a change of 29%, against a bar of 9% and 24% for predicting no change"}}, "atoms_in_the_cell": {"Ge": 13, "Se": 12, "Si": 14, "Te": 61}, "density_g_per_cm3": 4.914, "youngs_modulus_gpa": null, "mean_coordination": 2.56, "mean_bond_length_angstrom": 2.575, "formation_energy_ev_per_atom": -0.013, "refractive_index": 3.664, "tauc_gap_ev": 0.754, "bulk_modulus_gpa": null, "shear_modulus_gpa": null, "hse06_gap_between_levels_at_gamma_ev": 0.868, "failures": ["It gave no response to a field. As VASP had left it, its gap in r²SCAN is under 0.25 eV, which is too narrow for a finite field."], "structure_from_the_learned_potential": {"cubic_cell_side_angstrom": 15.009, "positions_angstrom": {"Ge": [[1.49, 12.738, 8.302], [13.325, 2.142, 5.645], [2.779, 9.082, 13.184], [9.603, 9.253, 10.129], [6.375, 3.032, 3.403], [14.794, 8.399, 4.798], [11.575, 1.037, 9.401], [10.935, 12.471, 2.07], [13.328, 0.685, 1.801], [9.652, 3.629, 6.808], [13.56, 3.879, 9.508], [7.844, 2.733, 14.903], [8.42, 14.18, 8.122]], "Se": [[9.107, 1.165, 9.127], [9.301, 4.597, 14.898], [2.548, 5.95, 3.331], [6.578, 4.251, 9.51], [14.6, 2.019, 10.618], [3.583, 6.604, 9.935], [9.025, 1.499, 13.241], [8.476, 7.992, 0.404], [11.251, 1.802, 1.5], [3.368, 3.352, 11.142], [11.25, 10.192, 1.391], [8.877, 6.018, 7.12]], "Si": [[10.681, 0.678, 14.616], [4.924, 5.021, 10.933], [8.526, 5.979, 1.524], [14.806, 11.378, 11.368], [2.503, 7.815, 2.026], [9.224, 9.359, 2.095], [6.869, 11.426, 11.188], [13.127, 2.681, 12.283], [3.198, 6.989, 5.262], [7.687, 6.204, 9.02], [2.298, 4.708, 9.583], [6.687, 13.104, 9.478], [10.178, 6.237, 3.121], [12.508, 0.635, 13.189]], "Te": [[13.652, 6.161, 4.16], [2.907, 10.732, 9.18], [4.848, 8.843, 2.126], [14.339, 8.626, 13.881], [6.088, 8.129, 8.335], [8.914, 6.93, 11.071], [5.88, 5.87, 13.086], [13.194, 13.352, 3.017], [3.935, 2.114, 3.81], [1.077, 14.754, 4.615], [4.098, 0.379, 14.887], [11.836, 8.252, 7.083], [1.414, 10.873, 14.701], [5.649, 12.809, 12.931], [5.441, 3.335, 14.108], [9.199, 11.007, 12.003], [1.26, 7.533, 6.749], [13.255, 10.239, 5.825], [14.268, 13.138, 9.636], [5.268, 9.865, 14.085], [4.314, 13.479, 1.825], [4.658, 5.345, 6.496], [5.212, 12.344, 7.543], [10.414, 4.008, 4.231], [6.953, 2.634, 6.01], [12.373, 14.134, 7.195], [12.179, 9.218, 9.661], [1.589, 12.642, 12.595], [12.314, 6.703, 1.839], [4.538, 0.015, 7.246], [9.325, 8.24, 4.354], [8.228, 9.902, 7.957], [1.639, 12.272, 5.77], [7.617, 14.929, 5.602], [11.546, 14.157, 11.413], [9.611, 13.481, 0.071], [2.659, 2.222, 1.424], [12.819, 4.342, 7.029], [9.361, 12.241, 4.169], [12.529, 6.514, 12.995], [5.627, 9.181, 11.318], [11.307, 3.754, 10.881], [10.274, 12.389, 7.915], [13.784, 4.298, 14.102], [1.617, 13.296, 2.176], [7.506, 11.196, 2.42], [0.048, 1.033, 7.221], [14.53, 2.512, 3.28], [2.609, 14.911, 9.199], [0.125, 5.784, 10.262], [0.954, 9.628, 2.859], [6.038, 14.938, 11.022], [2.077, 6.9, 14.766], [2.583, 3.646, 7.244], [7.696, 1.26, 2.051], [0.713, 9.342, 10.23], [14.597, 0.179, 14.554], [11.067, 0.84, 5.348], [12.81, 10.777, 12.789], [4.637, 9.028, 4.903], [6.291, 5.527, 2.63]]}}, "structure_relaxed_by_dft": {"cubic_cell_side_angstrom": 15.041, "positions_angstrom": {"Ge": [[1.555, 12.729, 8.326], [13.44, 2.121, 5.696], [3.062, 9.132, 13.163], [9.744, 9.329, 10.101], [6.304, 3.083, 3.448], [14.688, 8.531, 4.855], [11.508, 1.104, 9.486], [10.995, 12.533, 2.203], [13.348, 0.678, 1.947], [9.724, 3.587, 6.922], [13.498, 3.921, 9.647], [7.826, 2.774, 14.925], [8.482, 14.109, 8.125]], "Se": [[8.98, 0.986, 9.342], [9.318, 4.607, 14.963], [2.399, 6.046, 3.298], [6.549, 4.306, 9.508], [14.545, 2.043, 10.706], [3.507, 6.665, 9.936], [9.073, 1.476, 13.349], [8.569, 8.002, 0.501], [11.218, 1.703, 1.642], [3.336, 3.427, 11.15], [11.328, 10.225, 1.584], [8.807, 5.915, 7.027]], "Si": [[10.682, 0.605, 14.763], [4.897, 5.103, 10.929], [8.578, 5.97, 1.598], [14.874, 11.514, 11.56], [2.314, 7.915, 1.982], [9.297, 9.352, 2.216], [6.867, 11.415, 10.948], [13.118, 2.679, 12.451], [3.033, 7.057, 5.25], [7.739, 6.208, 8.979], [2.192, 4.796, 9.644], [6.575, 12.956, 9.137], [10.215, 6.179, 3.225], [12.534, 0.626, 13.362]], "Te": [[13.621, 6.217, 4.392], [3.01, 10.819, 9.325], [4.586, 9.026, 2.117], [14.433, 8.614, 13.861], [6.228, 8.162, 8.204], [9.107, 6.941, 10.952], [5.906, 5.967, 13.06], [13.319, 13.329, 3.128], [3.82, 2.236, 3.698], [1.144, 14.626, 4.551], [4.153, 0.474, 14.842], [12.015, 8.151, 7.284], [1.715, 10.922, 14.679], [5.393, 12.552, 12.666], [5.429, 3.451, 14.131], [9.181, 11.169, 11.877], [1.202, 7.763, 6.816], [12.977, 10.249, 5.779], [14.459, 13.32, 9.812], [5.677, 9.934, 13.915], [4.557, 13.687, 1.827], [4.489, 5.384, 6.464], [5.274, 12.082, 7.152], [10.326, 3.913, 4.295], [6.919, 2.593, 6.032], [12.574, 14.176, 7.411], [12.345, 9.309, 9.761], [1.567, 12.873, 12.737], [12.385, 6.643, 1.99], [4.987, 14.752, 6.484], [9.374, 8.195, 4.461], [8.448, 9.926, 7.863], [1.549, 12.166, 5.798], [7.839, 14.931, 5.516], [11.683, 14.218, 11.5], [9.633, 13.419, 0.15], [2.629, 2.314, 1.251], [12.783, 4.285, 7.124], [9.363, 12.214, 4.313], [12.511, 6.525, 13.191], [5.795, 9.076, 11.066], [11.258, 3.74, 11.076], [10.399, 12.393, 8.037], [13.799, 4.308, 14.255], [1.927, 13.138, 2.233], [7.548, 11.168, 2.527], [0.094, 1.026, 7.373], [14.611, 2.523, 3.367], [2.95, 15.021, 8.654], [0.019, 5.844, 10.414], [0.466, 9.523, 2.616], [5.295, 14.793, 10.388], [2.164, 7.0, 14.699], [2.359, 3.788, 7.257], [7.609, 1.329, 2.039], [0.867, 9.483, 10.489], [14.612, 0.156, 14.753], [11.227, 0.735, 5.465], [12.894, 10.865, 12.997], [4.229, 9.234, 4.821], [6.299, 5.563, 2.635]]}}, "structure_as_vasp_had_left_it": {"cubic_cell_side_angstrom": 15.053, "positions_angstrom": {"Ge": [[1.513, 12.742, 8.299], [13.477, 2.19, 5.66], [2.921, 9.067, 13.164], [9.742, 9.333, 10.1], [6.375, 3.079, 3.526], [14.705, 8.512, 4.849], [11.449, 1.108, 9.57], [10.978, 12.541, 2.161], [13.357, 0.697, 1.91], [9.795, 3.607, 6.926], [13.538, 3.902, 9.59], [7.821, 2.762, 14.978], [8.497, 14.154, 8.105]], "Se": [[8.949, 1.032, 9.365], [9.308, 4.604, 14.988], [2.458, 6.004, 3.34], [6.565, 4.339, 9.493], [14.524, 1.987, 10.661], [3.505, 6.663, 10.007], [9.053, 1.487, 13.362], [8.551, 8.008, 0.487], [11.218, 1.705, 1.611], [3.395, 3.389, 11.137], [11.324, 10.232, 1.54], [8.883, 5.94, 7.049]], "Si": [[10.667, 0.605, 14.754], [4.923, 5.097, 10.945], [8.567, 5.983, 1.6], [14.898, 11.45, 11.512], [2.35, 7.839, 1.976], [9.298, 9.364, 2.188], [6.938, 11.426, 11.027], [13.118, 2.647, 12.413], [3.07, 7.086, 5.265], [7.734, 6.254, 8.952], [2.237, 4.774, 9.653], [6.695, 12.973, 9.238], [10.207, 6.199, 3.219], [12.516, 0.616, 13.349]], "Te": [[13.671, 6.185, 4.312], [2.974, 10.811, 9.264], [4.637, 8.944, 2.099], [14.428, 8.54, 13.832], [6.223, 8.159, 8.076], [9.011, 6.983, 10.987], [5.922, 5.932, 13.097], [13.308, 13.349, 3.065], [3.918, 2.153, 3.815], [1.143, 14.691, 4.519], [4.186, 0.44, 14.907], [11.913, 8.221, 7.188], [1.571, 10.827, 14.71], [5.601, 12.778, 12.728], [5.423, 3.425, 14.169], [9.243, 11.114, 11.953], [1.202, 7.752, 6.809], [13.021, 10.285, 5.729], [14.433, 13.285, 9.807], [5.486, 9.866, 13.891], [4.519, 13.573, 1.819], [4.56, 5.482, 6.534], [5.235, 12.213, 7.307], [10.293, 3.928, 4.265], [7.006, 2.62, 6.136], [12.629, 14.333, 7.424], [12.339, 9.264, 9.708], [1.61, 12.759, 12.735], [12.367, 6.667, 1.956], [4.77, 14.927, 6.905], [9.37, 8.223, 4.449], [8.409, 10.006, 7.9], [1.578, 12.238, 5.763], [7.762, 14.961, 5.592], [11.647, 14.191, 11.516], [9.611, 13.431, 0.112], [2.706, 2.254, 1.375], [12.866, 4.394, 7.071], [9.358, 12.255, 4.271], [12.479, 6.445, 13.133], [5.729, 9.176, 11.101], [11.284, 3.776, 11.047], [10.453, 12.481, 7.962], [13.831, 4.257, 14.214], [1.863, 13.136, 2.204], [7.546, 11.173, 2.502], [0.189, 1.12, 7.292], [14.579, 2.598, 3.298], [2.819, 14.964, 8.948], [0.052, 5.789, 10.439], [0.51, 9.465, 2.602], [5.684, 14.839, 10.65], [2.126, 6.903, 14.718], [2.427, 3.806, 7.247], [7.641, 1.313, 2.085], [0.791, 9.441, 10.343], [14.634, 0.229, 14.711], [11.279, 0.797, 5.426], [12.907, 10.801, 12.941], [4.168, 9.307, 4.785], [6.305, 5.552, 2.669]]}}, "notes_on_the_results": {"why_null": "Values of youngs_modulus_gpa, bulk_modulus_gpa and shear_modulus_gpa that aren't known to be sound are left out."}, "run_times": ["melt and quench on a learned NEP in LAMMPS, and an anneal on PET-MAD-S 1.6, 6 runs (100 atoms): 675 to 1,459 s each on 4 vCPUs (AMD EPYC, Intel Xeon).", "r²SCAN+rVV10 relaxation in our DFT code, 6 runs (100 atoms): 102 to 476 s each on 8 vCPUs (AMD EPYC, Intel Xeon).", "r²SCAN optical spectrum and HSE06 levels in our DFT code, 6 runs (100 atoms): 105 to 240 s each on 16 vCPUs (AMD EPYC, Intel Xeon)."]}